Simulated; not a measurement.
{"formula": "La2Np2O7", "space_group": "Fd-3m", "property": "magnetic ground state among collinear orders", "method": {"name": "r²SCAN", "program": "dft", "known_error": "On compounds of Ce, Yb and the actinides in our tests, it told rightly whether a magnet has a net moment or is an antiferromagnet in 29 of 41, and gave moments to 30 of 43 that have no magnetic order."}, "notes": ["The moments are spins alone, and a site's is that within a sphere whose radius is about 0.4 of its atom's shortest bond.", "A label such as O2 counts that element's sites, in the structure's order.", "The values with spin–orbit coupling rest on a further run, with no atom moved and the spins started along c. All the others leave it out. A small change in an actinide's spin doesn't show that the coupling matters little.", "A partly filled 5f shell has several states in r²SCAN, and a calculation can end in one that is up to 0.1 eV per atom above the lowest, with another gap and another ranking of the magnetic orders.", "The moments on neptunium are the spins alone, without the orbital moment, which opposes the spin and is usually as large or larger. The real moments on neptunium, and their order, may be quite different, or they may vanish.", "r²SCAN puts the filled 5f levels of neptunium too high and the empty ones too low, so the real gap may be much wider than r²SCAN's, as it was by 1.5 to 2 eV in our tests of three dioxides.", "With spin–orbit coupling a gap in r²SCAN is usually too narrow, so it needn't be nearer the real one than the gap without."], "caution": "Some of these results are doubtful; see the notes after them.", "values": {"magnetic_order": "ferromagnetic", "kind_of_order_is_decided_in_this_method": true, "net_moment_μB_per_formula_unit": 6.0, "magnetisation_T": 0.4, "site_moments_μB": {"Np": 2.61, "O2": -0.03}, "with_spin_orbit": {"sizes_of_spin_moments_μB": {"Np": 2.46}, "net_spin_moment_μB_per_formula_unit": 5.71}, "without_it_on_the_same_k_points": {"sizes_of_spin_moments_μB": {"Np": 2.61}, "net_spin_moment_μB_per_formula_unit": 6.0}, "list_of_orders": [{"order": "parallel spins", "energy_meV_per_magnetic_atom": 0}, {"order": "spins opposed in 1/4 of the Np–Np pairs at 3.95 Å and half at 6.85 Å", "energy_meV_per_magnetic_atom": 10.7}, {"order": "spins opposed in 1/3 of the Np–Np pairs at 3.95 Å and 2/3 at 6.85 Å", "energy_meV_per_magnetic_atom": 14.2}, {"order": "spins opposed in 2/3 of the Np–Np pairs at 3.95 Å and 2/3 at 6.85 Å", "energy_meV_per_magnetic_atom": 28}]}, "structure": {"origin_choice": 2, "cell": {"a": 11.182}, "sites": [["La", "16c", 0, 0, 0], ["Np", "16d", 0.5, 0.5, 0.5], ["O", "8a", 0.125, 0.125, 0.125], ["O", "48f", 0.4072, 0.125, 0.125]], "relaxed_in": "r²SCAN", "starting_structure": "a calculated one from the Alexandria database"}, "ground_state": {"method": "r²SCAN", "program": "dft", "energy_above_hull_meV_per_atom": 28}, "notes_on_the_results": {"notes": ["By their coarse meshes of k-points, the list's energies can be several meV off.", "This is the lowest state found from six collinear starts. The list's distances and energies, per Np, are from rougher runs with fewer k-points, on the structure relaxed from parallel spins. With the full k-points, and relaxed only where that promised a gain, the best other state lies 10.6 meV per Np higher. The list leaves out further states, from +28 up."]}}